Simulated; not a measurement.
{"formula": "CaSn3Br8", "space_group": "R-3m", "property": "one free layer's structure and bands, and the energy to peel it off the crystal", "method": {"name": "r²SCAN+rVV10, with HSE06 for the gap that is marked so", "program": "dft", "known_error": "In our tests its exfoliation energies lay within the wide scatter of measurements for three crystals and 35% under the one measurement for a fourth, the gaps of 11 monolayers were on average a fifth narrower than tunnelling spectra give on a substrate (which itself narrows them), and the ionisation energies of three dichalcogenides were within 0.15 eV of the usual values on a substrate, so that with the narrow gaps their affinities came out 0.4 to 0.6 eV too large, while wide-gap BN's ionisation energy was 1.5 eV too small. Those tests were all without HSE06."}, "notes": ["The layer's other figures leave out spin–orbit coupling.", "The shortest contact between the crystal's layers is Br–Br.", "The layer was relaxed with about 14 Å of vacuum between its images, keeping its symmetry, and wasn't tested for distortions or unstable vibrations. Its cell is converged to about 0.3% by its stress, with any steps made between relaxations in fixed cells.", "The space group and the ground state are the bulk crystal's, as are the sizes of the errors in the later notes, though their warnings about the method hold for the layer too.", "The remaining notes are on the crystal's structure and ground state.", "The gap of a halide in r²SCAN+rVV10 is typically 25 to 35% too narrow, by our tests."], "caution": "Some of these results are doubtful; see the notes after them.", "structure": {"free_layer": {"layer_group_in_its_standard_setting": "p-3m1", "cell": {"a": 8.575, "b": 8.575, "gamma": 120.0}, "columns": ["element", "x", "y", "height_Å"], "atoms": [["Ca", 0.0, 0.0, 0.0], ["Sn", 0.0, 0.5, 0.0], ["Sn", 0.5, 0.0, 0.0], ["Sn", 0.5, 0.5, 0.0], ["Br", 0.6667, 0.3333, -1.684], ["Br", 0.1618, 0.3235, -1.621], ["Br", 0.1618, 0.8383, -1.621], ["Br", 0.6765, 0.8383, -1.621], ["Br", 0.3235, 0.1618, 1.621], ["Br", 0.8383, 0.1618, 1.621], ["Br", 0.8383, 0.6765, 1.621], ["Br", 0.3333, 0.6667, 1.684]], "relaxed_in": "r²SCAN+rVV10"}, "bulk_crystal": {"cell": {"a": 8.625, "c": 18.731}, "sites": [["Ca", "3a", 0, 0, 0], ["Sn", "9e", 0.5, 0, 0], ["Br", "6c", 0, 0, 0.2451], ["Br", "18h", 0.1619, 0.8381, 0.0855]], "relaxed_in": "r²SCAN+rVV10", "starting_structure": "a calculated one from the Alexandria database"}}, "values": {"exfoliation_energy_meV_per_Å2": 10.8, "exfoliation_energy_meV_per_atom": 58, "layer_band_gap_eV": 2.78, "layer_gap_is_direct": false, "layer_least_direct_gap_eV": 3.29, "layer_valence_top_at": "K", "layer_conduction_bottom_at": "Γ", "layer_band_gap_hse06_eV": 3.24, "layer_band_gap_with_spin_orbit_eV": 2.71, "layer_ionisation_energy_eV": 6.62, "layer_electron_affinity_eV": 3.84, "layer_magnetic_order": "none", "layer_thickness_between_outermost_nuclei_Å": 3.37, "layer_strain_when_freed_percent": -0.6, "layer_spacing_in_the_crystal_Å": 6.24, "shortest_contact_between_layers_Å": 3.85}, "ground_state": {"method": "r²SCAN+rVV10", "program": "dft", "energy_above_hull_meV_per_atom": 36, "magnetic_order": "none"}, "notes_on_the_results": {"notes": ["Where the edges lie is less sure than the gap, since other valleys may come close.", "In HSE06, by the DFT code, at the same positions and without spin–orbit coupling, the layer's gap is 3.24 eV, indirect by 0.52 eV. The crystal's gap in HSE06 is 3.01 eV.", "In the DFT code's r²SCAN+rVV10, the layer's gap is 2.71 eV with spin–orbit coupling and 2.78 eV without."]}, "run_times": {"this_property": ["r²SCAN+rVV10 single point, 8 runs (12 atoms): from 11 s (45 k-points) to 23 s (9 k-points, cell with vacuum) on 4 vCPUs (Intel Xeon), summing to 2.0 min.", "r²SCAN+rVV10 single point (12 atoms, 45 k-points): 7 s on 16 vCPUs (AMD EPYC).", "r²SCAN+rVV10 relaxation in a fixed cell, 3 runs (12 atoms, 9 k-points, cell with vacuum, 4 steps): 17 to 28 s each on 4 vCPUs, summing to 62 s.", "r²SCAN+rVV10 single point with band energies, 4 runs (12 atoms, 9 k-points, cell with vacuum): from 14 s (bands at 44 k-points) to 46 s (bands at 62 k-points) on 16 vCPUs, summing to 92 s.", "HSE06 single point with band energies (12 atoms, 9 k-points, bands at 4 k-points, cell with vacuum): 37 s on 32 vCPUs (Intel Xeon).", "HSE06 single point with band energies (12 atoms, 3×3×3 k-mesh, bands at 4 k-points): 24 s on 16 vCPUs (AMD EPYC).", "r²SCAN+rVV10+SOC single point with band energies (12 atoms, 9 k-points, bands at 10 k-points, cell with vacuum): 11 s on 16 vCPUs (AMD EPYC).", "Together these used 68 vCPU-minutes."]}}